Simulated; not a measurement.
{"formula": "Sr2LaF7", "space_group": "R3m", "property": "Bader charges", "method": {"name": "r²SCAN, with Bader's analysis of the density", "program": "our DFT code", "known_error": "In our tests on over 100 crystals, our DFT code's and VASP's mean charges of an element differed by 0.01 e in the median, and by about 0.3 e at most, in perchlorates, where our DFT code's match a calculation with all the electrons."}, "notes": ["Sites are numbered by element in the order of the structure's list, and are given only where an element's atoms differ by 0.05 e or more.", "A Bader charge is not an oxidation state: in a salt it's usually smaller, and in an alloy it also counts how the atoms share the space.", "Our own script averages the atoms' charges, and gives any maximum of the density on a bond between two like atoms of a non-metal or metalloid to those atoms.", "The remaining notes are on the crystal's structure and ground state.", "The gap of a halide in r²SCAN is typically 25 to 35% too narrow, by our tests."], "values": {"mean_charges_e": {"Sr": 1.72, "La": 2.41, "F": -0.84}, "charges_of_unlike_sites_e": {"F1": -0.86, "F2": -0.86, "F3": -0.81, "F4": -0.81, "F5": -0.85, "F6": -0.86, "F7": -0.84, "F8": -0.79, "F9": -0.86, "F10": -0.86, "F11": -0.87, "F12": -0.78, "F13": -0.82, "F14": -0.83}, "mean_basin_volumes_Å3": {"Sr": 16.6, "La": 17.3, "F": 14.3}}, "structure": {"cell": {"a": 4.084, "c": 62.97}, "sites": [["Sr", "3a", 0, 0, 0], ["Sr", "3a", 0, 0, 0.1606], ["Sr", "3a", 0, 0, 0.4399], ["Sr", "3a", 0, 0, 0.7201], ["La", "3a", 0, 0, 0.2764], ["La", "3a", 0, 0, 0.5496], ["F", "3a", 0, 0, 0.0406], ["F", "3a", 0, 0, 0.1201], ["F", "3a", 0, 0, 0.1983], ["F", "3a", 0, 0, 0.237], ["F", "3a", 0, 0, 0.3187], ["F", "3a", 0, 0, 0.4008], ["F", "3a", 0, 0, 0.5097], ["F", "3a", 0, 0, 0.6089], ["F", "3a", 0, 0, 0.6805], ["F", "3a", 0, 0, 0.76], ["F", "3a", 0, 0, 0.8143], ["F", "3a", 0, 0, 0.8793], ["F", "3a", 0, 0, 0.9233], ["F", "3a", 0, 0, 0.9624]], "relaxed_in": "r²SCAN", "starting_structure": "a calculated one from the Alexandria database"}, "ground_state": {"method": "r²SCAN", "program": "our DFT code", "energy_above_hull_meV_per_atom": 68, "magnetic_order": "none"}, "notes_on_the_results": {"notes": ["The remaining notes are on the crystal's structure and ground state.", "The crystal's relaxation began in space group Cm with 20 atoms in the primitive cell, and ended within 0.03 Å of the higher symmetry of space group R3m."]}, "run_times": {"this_property": ["Our DFT code, r²SCAN single point with Bader charges (20 atoms, 144 k-points): 17 s on 16 vCPUs (Intel Xeon)."]}}